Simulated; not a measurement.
{"formula": "Mn2RhGa", "space_group": "F-43m", "property": "orbital make-up of the electronic states", "method": {"name": "r²SCAN, with Löwdin's projections of the states", "program": "our DFT code", "known_error": "In our tests on 61 crystals, our DFT code and VASP agreed within 0.05 eV on a centre and 1 point on a share nine times in ten, but another choice of orbitals often changes a share by 10 to 60% of itself, and typically moves a centre by 0.1 eV, or by 0.3 for an early metal's d and 0.7 for a metal's p."}, "notes": ["Our DFT code projects the states on free atoms' orbitals, made orthogonal by Löwdin's method, and our own script averages over energy, so counts and shares are approximate.", "A shell's centre is the mean energy of the middle 80% of its filled states, over all its element's atoms, and its marks are the means around their 10% and 90% points. Its count includes its share of the bonds, so a formally empty shell has one too.", "Energies are from the Fermi level, and states are counted down to −12 eV, or −17 for Ga 4s and Ga 4p. A shell may have gaps between its marks, so its centre is a mean and needn't be a level. Weight in a distant band can pull a mark far out, and the centre too.", "Densities of states are of both spins, and are converged to about 5%, except beside narrow peaks and in dips. Those at the Fermi level are averaged over about 0.1 eV, so beside a steep edge they take in its tail.", "The rest of the states lies in shells that aren't named, such as most elements' outer s, or in no orbital, as between the atoms. Most metals' empty p shells aren't projected on, so their neighbours' counts and shares take in part of that weight.", "The remaining notes are on the crystal's structure and ground state.", "r²SCAN can give a metal moments that are too large, or that the real one lacks, and can choose the wrong order.", "r²SCAN's large moments on Mn made several metals' volumes over 5% too large in our tests."], "values": {"filled_shells": {"Mn 3d": {"electrons_per_atom": 5.6, "centre_eV": -3.26, "lower_mark_eV": -4.7, "upper_mark_eV": -1.2}, "Rh 4d": {"electrons_per_atom": 8.5, "centre_eV": -2.88, "lower_mark_eV": -4.9, "upper_mark_eV": -1.2}, "Ga 4s": {"electrons_per_atom": 1.3, "centre_eV": -7.46, "lower_mark_eV": -9.1, "upper_mark_eV": -2.5}, "Ga 4p": {"electrons_per_atom": 2.7, "centre_eV": -3.66, "lower_mark_eV": -6.0, "upper_mark_eV": -0.7}}, "states_at_the_fermi_level_per_eV_per_atom": 0.55, "mean_states_per_eV_per_atom_in_ranges_from_the_fermi_level": {"−1.5 to 0 eV": 0.52, "−0.3 to 0 eV": 0.69, "0 to 0.3 eV": 0.52, "0 to 1.5 eV": 0.72}, "shares_at_the_fermi_level_percent": {"Mn 3d": 48, "Rh 4d": 23, "Ga 4p": 17, "Ga 4s": 2, "the rest": 10}, "states_at_the_fermi_level_per_eV_per_atom_of_its_element": {"Mn 3d": 0.52, "Rh 4d": 0.5, "Ga 4s": 0.04, "Ga 4p": 0.37}}, "structure": {"cell": {"a": 6.059}, "sites": [["Mn", "4a", 0, 0, 0], ["Mn", "4c", 0.25, 0.25, 0.25], ["Rh", "4b", 0.5, 0.5, 0.5], ["Ga", "4d", 0.75, 0.75, 0.75]], "relaxed_in": "r²SCAN", "starting_structure": "a calculated one from the Alexandria database"}, "ground_state": {"method": "r²SCAN", "program": "our DFT code", "energy_above_hull_meV_per_atom": 4, "magnetic_order": "ferrimagnetic"}, "notes_on_the_results": {"notes": ["Within 1.5 eV of the Fermi level the density of states, per eV and atom and averaged over about 0.1 eV, is highest (1.19) at +1.30 eV. Within 1.5 eV of the Fermi level it is lowest (0.35) at −1.10 eV."]}, "run_times": {"this_property": ["Our DFT code, r²SCAN single point with density of states (4 atoms, 10×10×10 k-mesh, 19×19×19 k-mesh for the density of states, spin-polarised): 47 s on 4 vCPUs (AMD EPYC)."]}}